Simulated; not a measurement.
{"formula": "Ba3Sc2O5I2", "space_group": "I4/mmm", "property": "Bader charges", "method": {"name": "r²SCAN+rVV10, with Bader's analysis of the density", "program": "our DFT code", "known_error": "In our tests on over 100 crystals, our DFT code's and VASP's mean charges of an element differed by 0.01 e in the median, and by about 0.3 e at most, in perchlorates, where our DFT code's match a calculation with all the electrons."}, "notes": ["Sites are numbered by element in the order of the structure's list, and are given only where an element's atoms differ by 0.05 e or more.", "A Bader charge is not an oxidation state: in a salt it's usually smaller, and in an alloy it also counts how the atoms share the space.", "Our own script averages the atoms' charges, and gives any maximum of the density on a bond between two like atoms of a non-metal or metalloid to those atoms.", "The values leave out spin–orbit coupling.", "The remaining notes are on the crystal's structure and ground state.", "The gap in r²SCAN+rVV10 is typically 20 to 30% too narrow, by our tests.", "With spin–orbit coupling a gap in r²SCAN+rVV10 is usually too narrow, so it needn't be nearer the real one than the gap without."], "structure": {"cell": {"a": 4.235, "c": 28.229}, "sites": [["Ba", "2a", 0, 0, 0], ["Ba", "4e", 0, 0, 0.1372], ["Sc", "4e", 0, 0, 0.4306], ["O", "2b", 0, 0, 0.5], ["O", "8g", 0, 0.5, 0.078], ["I", "4e", 0, 0, 0.3023]], "relaxed_in": "r²SCAN+rVV10", "starting_structure": "a calculated one, made by putting other elements into a structure from the Materials Project or the Crystallography Open Database and relaxing it with the learned potential PET-OMat"}, "values": {"mean_charges_e": {"Ba": 1.5, "Sc": 2.03, "O": -1.42, "I": -0.73}, "charges_of_unlike_sites_e": {"Ba1": 1.56, "Ba2": 1.47, "O1": -1.36, "O2": -1.43}, "mean_basin_volumes_Å3": {"Ba": 23.7, "Sc": 9.1, "O": 14.7, "I": 45.2}}, "ground_state": {"method": "r²SCAN+rVV10", "program": "our DFT code", "energy_above_hull_meV_per_atom": 8, "magnetic_order": "none"}, "run_times": {"this_property": ["Our DFT code, r²SCAN+rVV10 single point with Bader charges (12 atoms, 243 k-points): 36 s on 4 vCPUs (Intel Xeon)."]}}